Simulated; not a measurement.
{"formula": "PdZn", "space_group": "P4/mmm", "property": "surface energy and work function", "of": {"face": "(1 0 0)", "termination": "half a plane of Zn, with Pd at 1.44 Å beneath it as cut"}, "method": {"name": "r²SCAN on a slab", "program": "dft", "known_error": "In our r²SCAN tests, work functions were 0.2 eV too low on average and up to 0.7 (37 faces of 16 crystals), and five elements' mean surface energies within 21% of measurement; compounds' are untested."}, "notes": ["The surface stress is rough: in our test on one face of a metal, it went from 0.8 to 1.9 N/m with the mesh and the thickness.", "The cut leaves half of one plane on each side, and a face that ends in a whole plane can have very different values.", "The cut breaks 41.4 Pd–Zn (2.64 Å), 10.4 Pd–Pd (2.88 Å) and 10.4 Zn–Zn (2.88 Å) bonds per nm², for the two new faces together.", "The slab is bare and stoichiometric. A learned potential (PET-OMat) chose its cut and starting positions, from which r²SCAN relaxed it. A reconstruction may have been missed, and no other thickness was tried."], "caution": "The crystal's structure or ground state is in some doubt; see the notes after the results.", "structure": {"cell": {"a": 2.885, "c": 3.346}, "sites": [["Pd", "1a", 0, 0, 0], ["Zn", "1d", 0.5, 0.5, 0.5]], "relaxed_in": "r²SCAN", "starting_structure": "a measured one from the Crystallography Open Database", "slab": {"atoms": 20, "thickness_A": 14.4, "surface_cell": {"a": 2.88, "b": 6.69, "gamma": 90.0}}}, "values": {"surface_energy_J_per_m2": 1.65, "work_function_eV": 4.24, "tensile_surface_stress_averaged_over_directions_N_per_m": 1.9, "outer_atoms_move_out_from_slab_middle_A": {"Zn": -0.1}}, "ground_state": {"method": "r²SCAN", "program": "dft", "energy_above_hull_meV_per_atom": 0, "magnetic_order": "none"}, "notes_on_the_results": {"notes": ["Another cut of this face gives 1.73 J/m², as the mean of its two sides.", "Another cut of this face gives 1.71 J/m².", "The remaining notes are on the crystal's structure and ground state.", "Learned potentials relaxed some other structures of this formula and put them higher, and DFT didn't calculate them, so one may still be lower."]}, "run_times": {"this_property": ["The learned potential PET-OMat, first guess at the structure, which DFT may not use (2 atoms): 10 s on 4 vCPUs (AMD EPYC).", "The learned potential PET-OMat, screening and relaxations of candidate slabs, 3 runs (at most 112 atoms): from 19 s (1 face) to 49 s (12 faces) on 16 vCPUs, summing to 90 s.", "r²SCAN relaxation in a fixed cell, 6 runs (cell with vacuum): from 8 s (10 atoms, 169 k-points, 4 steps) to 22 s (20 atoms, 78 k-points, 4 steps) on 16 vCPUs (AMD EPYC), summing to 96 s.", "r²SCAN single point, 4 runs (cell with vacuum): from 13 s (14 atoms, 247 k-points) to 34 s (20 atoms, 190 k-points) on 16 vCPUs (AMD EPYC), summing to 1.7 min.", "r²SCAN single point, 7 runs: from 10 s (2 atoms, 7,220 k-points) to 39 s (10 atoms, 323 k-points, cell with vacuum) on 4 vCPUs (AMD EPYC), summing to 2.5 min.", "Together these used 87 vCPU-minutes.", "These runs were for 6 cuts of its faces together."]}}